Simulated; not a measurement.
{"formula": "Y6AsP2Se3", "space_group": "C2/m", "property": "plasma frequency and Fermi velocity", "method": {"name": "r²SCAN", "program": "The DFT code and BoltzTraP2 26.3.1", "known_error": "In our tests on 28 metals, its plasma frequencies missed the measured ones by 13% in the median and were mostly too high, most of all in the magnets Fe and FeSn, at 1.7 and 2.6 times the measured."}, "notes": ["The sums over the Fermi surface are at 300 K, without spin–orbit coupling. The plasma frequency is Drude's, unscreened. All electrons are taken to have one mean free path λ, which isn't calculated. Correlations that make electrons heavier are left out."], "caution": "Some of these results are doubtful; see the notes after them.", "values": {"plasma_frequency_eV": 3.94, "rms_fermi_velocity_1e5_m_per_s": 6.54, "resistivity_times_mean_free_path_1e-16_ohm_m2": 21.8, "lowest_plasma_frequency_eV": 3.35, "highest_plasma_frequency_eV": 4.23, "resistivity_times_mean_free_path_along_best_axis_1e-16_ohm_m2": 19.4, "resistivity_times_mean_free_path_along_worst_axis_1e-16_ohm_m2": 29.0}, "structure": {"cell": {"a": 17.79, "b": 4.045, "c": 8.174, "beta": 104.02}, "sites": [["Y", "4i", 0.1653, 0, 0.0997], ["Y", "4i", 0.1722, 0, 0.5715], ["Y", "4i", 0.494, 0, 0.7541], ["As", "2a", 0, 0, 0], ["P", "4i", 0.3331, 0, 0.6659], ["Se", "2c", 0, 0, 0.5], ["Se", "4i", 0.3345, 0, 0.1663]], "relaxed_in": "r²SCAN", "starting_structure": "a calculated one from the Alexandria database"}, "ground_state": {"method": "r²SCAN", "program": "dft", "energy_above_hull_meV_per_atom": 0, "magnetic_order": "none"}, "notes_on_the_results": {"notes": ["The plasma frequency is 4.23 eV along b, 4.18 at 16° from the normal to the bc plane and 3.35 at 16° from c, with a root mean square of 3.94. On their own k-mesh, these sums have 0.33 states per eV and atom at the Fermi level.", "The resistivity times λ is 29.0 × 10⁻¹⁶ Ω m² at 16° from c and 19.4 across that direction, with a harmonic mean of 21.8.", "A check of the slopes at some points suggests that the interpolation makes the plasma frequency about 3% too low."]}, "run_times": {"this_property": ["r²SCAN single point with band energies, 19 runs (12 atoms, 160 k-points): from 13 s (bands at 85 k-points) to 61 s (bands at 1,632 k-points) on 16 vCPUs (AMD EPYC), summing to 12 min.", "BoltzTraP2, band interpolation and Boltzmann transport, 4 runs (12 atoms, 5 bands): from 6 s (85 irreducible k-points) to 17 s (1,453 irreducible k-points) on 4 vCPUs (AMD EPYC), summing to 36 s.", "BoltzTraP2, band interpolation and Boltzmann transport, 2 runs (12 atoms, 5 bands): 38 s (3,979 irreducible k-points) and 6.3 min (11,426 irreducible k-points) on 32 vCPUs (AMD EPYC).", "Together these used 7.0 vCPU-hours."]}}